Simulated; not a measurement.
{"formula": "K2PuF7", "space_group": "C2/c", "property": "effective masses", "method": {"name": "r²SCAN without spin–orbit coupling or phonons, as the bare bands' conductivity masses, averaged over each edge's carriers at 300 K", "program": "The DFT code and BoltzTraP2 26.3.1"}, "notes": ["A carrier's mass is the harmonic mean over directions.", "The distance to the next band is the least at one k-point, among the states within 0.1 eV of the edge.", "A density-of-states mass is that of one band with both spins which would hold as many carriers.", "The moments are held in their order, which a real crystal may have lost at 300 K. Another order, even of nearly the same energy, can halve or double a heavy mass.", "Values are capped at 50 mₑ. A heavier mass is only rough, and the interpolation's noise can make it far too light.", "In reality an actinide's 5f bands are much changed by spin–orbit coupling and by correlation, which are left out, so the figures for any edge that is made of them are only a rough guide.", "Coordinates of k are in the reciprocal axes of the conventional cell.", "The remaining notes are on the crystal's structure and ground state.", "A partly filled 5f shell has several states in r²SCAN, and a calculation can end in one that is up to 0.1 eV per atom above the lowest, with another gap and another ranking of the magnetic orders.", "r²SCAN puts the filled 5f levels of plutonium too high and the empty ones too low, so the real gap may be much wider than r²SCAN's, as it was by 1.5 to 2 eV in our tests of three dioxides.", "With spin–orbit coupling a gap in r²SCAN is usually too narrow, so it needn't be nearer the real one than the gap without.", "r²SCAN can choose the wrong magnetic order, or give one to a crystal that really has none."], "caution": "Some of these results are doubtful; see the notes after them.", "structure": {"cell": {"a": 13.678, "b": 6.65, "c": 8.054, "beta": 125.6}, "sites": [["K", "8f", 0.1768, 0.0134, 0.2462], ["Pu", "4e", 0, 0.5337, 0.25], ["F", "4e", 0, 0.8565, 0.25], ["F", "8f", 0.0779, 0.3682, 0.0686], ["F", "8f", 0.1132, 0.2824, 0.4326], ["F", "8f", 0.1778, 0.3827, 0.8583]], "relaxed_in": "r²SCAN", "starting_structure": "a calculated one from the Alexandria database"}, "values": {"electron_mass_mₑ": 25, "electron_masses_by_direction_mₑ": {"along b": 12, "at 16° from a": 48, "at 16° from the normal to the ab plane": "over 50"}, "electron_density_of_states_mass_mₑ": 18, "effective_density_of_conduction_states_at_300_K_per_cm3": 1.9e+21, "conduction_bottom_at": "zone-boundary point k = (1, 0, 0)", "distance_to_the_next_conduction_band_of_its_spin_eV": 0.0, "distance_to_the_conduction_bottom_of_the_other_spin_eV": 0.85, "hole_mass_mₑ": "over 50", "hole_masses_by_direction_mₑ": {"at 3° from the normal to the bc plane": 39, "at 3° from c": "over 50", "along b": "over 50"}, "hole_density_of_states_mass_mₑ": 24, "effective_density_of_valence_states_at_300_K_per_cm3": 3e+21, "valence_top_at": "zone-boundary point k = (0.5, 0.5, −0.5)", "distance_to_the_next_valence_band_of_its_spin_eV": 0.0, "distance_to_the_valence_top_of_the_other_spin_eV": 0.72}, "ground_state": {"method": "r²SCAN", "program": "dft", "energy_above_hull_meV_per_atom": 0, "magnetic_order": "ferromagnetic", "kind_of_order_is_decided_in_this_method": false}, "notes_on_the_results": {"notes": ["Electrons, whose edge lies at the zone-boundary point k = (1, 0, 0): 11.5 mₑ along b, 47.7 at 16° from a and 100 at 16° from the normal to the ab plane, with a harmonic mean of 25.5. Their density-of-states mass, that of one band with both spins which would hold as many carriers as all their valleys do, is 17.8 mₑ. Two bands of one spin meet at the edge, to within 5 meV. The other spin's edge lies about 0.85 eV higher.", "Holes, whose edge lies at the zone-boundary point k = (0.5, 0.5, −0.5): 39.0 mₑ at 3° from the normal to the bc plane, 78 at 3° from c and 370 along b, with a harmonic mean of 73. Their density-of-states mass, that of one band with both spins which would hold as many carriers as all their valleys do, is 24.3 mₑ. At the edge's own wavevector, the next band of its spin lies 0.04 eV lower. Among the states within 0.1 eV of the edge, that vertical distance falls to zero. The other spin's edge lies about 0.72 eV lower.", "HSE06 puts the conduction bottom at Γ, so the electrons' masses may differ from these.", "HSE06 puts the valence top at Γ, so the holes' masses may differ from these.", "The gap of these bands, 1.40 eV, is well under HSE06's, 3.21, so their edges may be other states than the real ones, or have other shapes.", "The remaining notes are on the crystal's structure and ground state.", "The ground state's moments on plutonium are the spins alone, without the orbital moments that spin–orbit coupling brings. The real moments on plutonium, and their order, may be quite different, or they may vanish.", "The magnetic order is undecided, since the lowest states are too close to rank with confidence."], "on_the_method": {"known_error": "We have no test on magnets or on bands as narrow as its electrons' and holes', whose masses depend strongly on the functional, and whose real carriers often hop as small polarons."}}, "run_times": {"this_property": ["r²SCAN single point with band energies, 5 runs (20 atoms, 144 k-points, spin-polarised): from 60 s (bands at 2 k-points) to 2.5 min (bands at 320 k-points) on 16 vCPUs (Intel Xeon), summing to 8.1 min.", "BoltzTraP2, band interpolation and Boltzmann transport (20 atoms, 12 bands, 273 irreducible k-points): 8 s on 4 vCPUs (AMD EPYC).", "Together these used 2.2 vCPU-hours."]}}